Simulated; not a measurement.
{"formula": "Au3ScO6", "space_group": "P-1", "property": "point defect", "of": {"defect": "N on O's site", "site": ["O", "2i", 0.3172, 0.6549, 0.6745]}, "method": {"name": "HSE06 supercell at one k-point, with the atoms held where r²SCAN left them after a search in PBEsol, and corrected for its size", "program": "VASP 6.6.1, with our DFT code for the band gap and the permittivities, and pydefect 0.10.1 for the correction"}, "notes": ["Charges from +1 to −1 were calculated, in a supercell of 60 atoms whose images lie 9.6 Å apart. There, at one mean-value k-point, away from Γ, VASP relaxed twelve defect structures with PBEsol, and then, with r²SCAN, the best at each charge that the defect held. A relaxation stops, often at its first step in the second functional, once it is predicted to gain under 4 meV more in the first or 8 meV in the second, and that gain is counted. One that runs out of steps may have up to 50 meV left. The size correction (after Kumagai and Oba) uses a static permittivity of 9.4 to 12.9 by axis. Of three sites it is on the one that is lowest at a charge of −1, by 0.01 and 0.02 eV in PBEsol. Its other charges were started only there, and on another site its levels may differ.", "Only the nearest neighbours are listed, so longer bonds may be left out.", "The remaining notes are on the crystal's structure and ground state.", "In our tests on compounds of Rh, Ir, Pd, Pt or Au with oxygen or a halogen, the gap in r²SCAN was typically 30 to 50% narrower than HSE06's, which may itself be too wide."], "caution": "Some of these results are doubtful; see the notes after them.", "structure": {"cell": {"a": 4.367, "b": 5.727, "c": 5.832, "alpha": 67.9, "beta": 87.1, "gamma": 90.82}, "sites": [["Au", "1a", 0, 0, 0], ["Au", "1e", 0.5, 0.5, 0], ["Au", "1f", 0.5, 0, 0.5], ["Sc", "1g", 0, 0.5, 0.5], ["O", "2i", 0.1793, 0.1435, 0.6517], ["O", "2i", 0.2393, 0.6884, 0.154], ["O", "2i", 0.3172, 0.6549, 0.6745]], "relaxed_in": "r²SCAN", "starting_structure": "a guess, made by putting other elements into another crystal's structure, and relaxing or resizing it with learned potentials"}, "values": {"host_band_gap_eV": 2.54, "stable_charges": [0, -1], "transition_levels": [{"charges": "0/-1", "above_valence_band_eV": 2.17, "below_conduction_band_eV": 0.37}]}, "ground_state": {"method": "r²SCAN", "program": "our DFT code", "energy_above_hull_meV_per_atom": 0, "magnetic_order": "none"}, "notes_on_the_results": {"notes": ["VASP then ran HSE06 on four of the defect's structures and on the perfect cell, with the atoms held. Those are the states that were stable in r²SCAN or might become so, and the hybrid hasn't tested any other charge. The valence-band top is the perfect cell's highest level, moved by r²SCAN's step from its k-point to the true top, and the gap of 2.5 eV is HSE06's by our DFT code. These values leave out spin–orbit coupling, which narrows the ground state's gap by 0.02 eV.", "As the Fermi level rises through the gap, the defect's charge goes from 0 to −1. (0/−1) lies 2.17 eV above the valence-band top and 0.37 eV below the conduction-band bottom. No positive state was found to be stable in the gap (though the crossing (+1/0) lies only 0.36 eV inside the valence band).", "Counting from the valence-band top, the study from r²SCAN's energies, in the same gap, has (+1/0) at 0.31 eV; (0/−1) at 2.05 eV.", "At a charge of −1, it has 2 Au at 1.97 Å and 1 Sc at 2.13 Å, where O had 2 Au at 1.98 Å and 1 Sc at 2.13 Å, and lies 0.3 Å off the site. At a charge of 0, with one unpaired electron and 82% of the atoms' spin on one N, it has 2 Au at 1.95 Å and 1 Sc at 2.24 Å, where O had 2 Au at 1.98 Å and 1 Sc at 2.13 Å.", "At a charge of +1, HSE06 leaves a force of 1.1 eV/Å, net of any in the perfect cell, on an atom of a localised state that misses being stable by 0.36 eV, so that state might gain up to some tenths of an eV by relaxing.", "Not every starting structure settled in the search for a distortion that traps a hole at a charge of −1, so a lower state at a charge of 0 may have been missed.", "HSE06 often makes so wide a gap too narrow, by a few tenths of an eV or, in the widest, by over 2 eV, so levels may lie further from one edge or both than is given, and one just inside the true gap may be missed."], "on_the_method": {"known_error": "Only two deep acceptors' levels were checked, which were 0.06 and 0.13 eV deeper than measured."}}, "run_times": {"this_property": ["Our DFT code, r²SCAN single point (10 atoms, 72 k-points): 9 s on 4 vCPUs (AMD EPYC).", "Our DFT code, HSE06 single point with band energies (10 atoms, 120 k-points, bands at 4 k-points): 76 s on 16 vCPUs (AMD EPYC).", "Our DFT code, r²SCAN single point with band energies (10 atoms, 140 k-points, bands at 4 k-points): 14 s on 4 vCPUs (AMD EPYC).", "Our DFT code, r²SCAN DFPT Γ-point phonons, permittivity and Born charges with their ground state (10 atoms, 180 k-points, further k-points of its own for the field's response): 63 s on 16 vCPUs (AMD EPYC).", "pydefect, finite-size charge corrections, 22 runs: 2 to 3 s each on 4 vCPUs, summing to 45 s.", "Its runs, timed or not, include those on the perfect crystal, and the semilocal search for the defect's structures."]}}